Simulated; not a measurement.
{"formula": "Zn2(PO4)F", "space_group": "C2/c", "property": "refractive index and optical absorption", "method": {"name": "r²SCAN by independent particles, moved to HSE06's gap, without excitons, local fields, phonons or spin–orbit coupling", "program": "dft", "known_error": "In our tests on 54 crystals with direct gaps over 1.2 eV, it missed the refractive index measured below the gap by 3% on average, while Abbe numbers were about a quarter too high, and absorption near the edge was often only half the measured."}, "notes": ["The remaining notes are on the crystal's structure and ground state.", "The gap in r²SCAN is typically 20 to 30% too narrow, by our tests."], "values": {"refractive_index_at_long_wavelengths": 1.67, "electronic_permittivity": 2.8, "refractive_index_at_589_nm": 1.69, "refractive_index_at_589_nm_by_polarisation": {"nearly perpendicular to the bc plane": 1.68, "along b": 1.69, "at 7° from c": 1.69}, "birefringence_at_long_wavelengths": 0.014, "birefringence_at_589_nm": 0.015, "abbe_number": 73, "onset_of_direct_absorption_at_1_per_μm_eV": 6.64, "onset_above_band_gap_eV": 1.16, "onset_of_direct_absorption_at_10_per_μm_eV": 7.48, "direct_absorption_at_589_nm_per_μm": 0, "efficiency_of_an_ideal_solar_cell_0.5_μm_thick_by_direct_absorption_percent": 0.0}, "structure": {"cell": {"a": 12.875, "b": 6.373, "c": 9.709, "beta": 118.26}, "sites": [["Zn", "8f", 0.0594, 0.2244, 0.0056], ["Zn", "8f", 0.1579, 0.394, 0.3592], ["P", "8f", 0.1742, 0.0986, 0.8066], ["O", "8f", 0.0792, 0.0437, 0.6401], ["O", "8f", 0.1321, 0.2898, 0.8649], ["O", "8f", 0.1925, 0.0834, 0.4201], ["O", "8f", 0.2094, 0.3489, 0.1946], ["F", "8f", 0.0174, 0.3892, 0.3956]], "relaxed_in": "r²SCAN", "starting_structure": "a guess, made by putting other elements into another crystal's structure, and relaxing or resizing it with learned potentials"}, "ground_state": {"method": "r²SCAN", "program": "dft", "energy_above_hull_meV_per_atom": 0, "magnetic_order": "none"}, "notes_on_the_results": {"notes": ["Every transition is moved up by 1.39 eV, which makes the least direct gap 5.75 eV, as in HSE06. The band gap in HSE06 is 5.49 eV, and without phonons nothing is absorbed between the two.", "The transition across r²SCAN's least direct gap, at Γ, is forbidden or nearly so: its Kane energy 2|p|²/m is under 0.01 eV. The first transition at that point whose mean Kane energy is 1 eV or more lies 1.21 eV higher.", "Direct absorption that is under 1 per μm, but can still matter in a thick piece, begins at the least direct gap of 5.75 eV.", "Some polarisation reaches 1 per μm at 6.46 eV, and at 6.78 eV all of them do, a spread of 0.32 eV. The first polarisation lies at 57° from a and the last along b, 90° apart.", "Up to 13 eV, the mean ε₂, smoothed, has a peak of 3.6 at 12.0 eV.", "The onsets share the error of HSE06's gap. In our tests on crystals other than halides to which it gave 4 to 6 eV, HSE06 missed 14 measured band gaps by 0.4 eV on average, nearly always too narrow, and 28 edges of absorption by as much, either way."]}, "run_times": {"this_property": ["HSE06 single point with band energies (32 atoms, 18 k-points, bands at 4 k-points): 29 s on 16 vCPUs (AMD EPYC).", "r²SCAN single point with independent-particle optics, 2 runs (32 atoms, 60 k-points): 15 s (1 k-point for the optics, 51 empty bands) and 5.7 min (82 empty bands) on 16 vCPUs (AMD EPYC).", "Together these used 1.7 vCPU-hours."]}}